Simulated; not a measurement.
{"formula": "Sr2BiGaO5", "space_group": "Cmc2_1", "property": "refractive index and optical absorption", "method": {"name": "r²SCAN by independent particles, moved to HSE06's gap, without excitons, local fields, phonons or spin–orbit coupling", "program": "dft", "known_error": "In our tests on 54 crystals with direct gaps over 1.2 eV, it missed the refractive index measured below the gap by 3% on average, while Abbe numbers were about a quarter too high, and absorption near the edge was often only half the measured."}, "notes": ["If p, d or f levels of Bi form a band edge, spin–orbit coupling mixes them, which can brighten a weak or forbidden transition, though not one that parity forbids, and can shrink the spread between polarisations.", "The onsets share the error of HSE06's gap. In our tests on 56 compounds of Tl, Pb or Bi, HSE06 without spin–orbit coupling missed the measured gap by 0.5 eV on average, and was usually too wide.", "Coordinates of k are in the reciprocal axes of the conventional cell.", "The remaining notes are on the crystal's structure and ground state.", "With spin–orbit coupling a gap in r²SCAN is usually too narrow, so it needn't be nearer the real one than the gap without."], "caution": "Some of these results are doubtful; see the notes after them.", "values": {"refractive_index_at_long_wavelengths": 2.07, "electronic_permittivity": 4.28, "refractive_index_at_589_nm": 2.14, "refractive_index_at_589_nm_by_polarisation": {"along a": 2.18, "along b": 2.14, "along c": 2.11}, "birefringence_at_long_wavelengths": 0.075, "birefringence_at_589_nm": 0.075, "abbe_number": 18, "onset_of_direct_absorption_at_1_per_μm_eV": 3.33, "onset_above_band_gap_eV": 0.25, "onset_of_direct_absorption_at_10_per_μm_eV": 4.08, "direct_absorption_at_589_nm_per_μm": 0, "efficiency_of_an_ideal_solar_cell_0.5_μm_thick_by_direct_absorption_percent": 1.9}, "structure": {"cell": {"a": 3.373, "b": 16.669, "c": 9.763}, "sites": [["Sr", "4a", 0, 0.0988, 0], ["Sr", "4a", 0, 0.1102, 0.3818], ["Bi", "4a", 0, 0.2252, 0.6716], ["Ga", "4a", 0, 0.4487, 0.2302], ["O", "4a", 0, 0.0391, 0.6419], ["O", "4a", 0, 0.293, 0.0156], ["O", "4a", 0, 0.3473, 0.3149], ["O", "4a", 0, 0.356, 0.6802], ["O", "4a", 0, 0.4957, 0.8923]], "relaxed_in": "r²SCAN", "starting_structure": "a calculated one from the Alexandria database"}, "ground_state": {"method": "r²SCAN", "program": "dft", "energy_above_hull_meV_per_atom": 105, "magnetic_order": "none"}, "notes_on_the_results": {"notes": ["Every transition is moved up by 0.67 eV, which makes the least direct gap 3.29 eV, as in HSE06. The band gap in HSE06 is 3.08 eV, and without phonons nothing is absorbed between the two.", "The transition across r²SCAN's least direct gap, at the zone-boundary point k = (0, 1, 0), is weak: its Kane energy 2|p|²/m is 0.35 eV, as a mean over polarisations (0.00 along a, 0.00 along b and 1.1 along c). The first transition at that point whose mean Kane energy is 1 eV or more lies 1.33 eV higher.", "Some polarisation reaches 1 per μm at 3.29 eV, and at 3.48 eV all of them do, a spread of 0.19 eV. By axis, it is first reached at 3.48 eV along a, 3.41 eV along b and 3.29 eV along c.", "Up to 10 eV, the mean ε₂, smoothed by 0.1 eV, has peaks of 2.5 at 4.3 eV, 4.9 at 5.5 eV, 4.3 at 6.4 eV and 3.9 at 9.5 eV.", "Sunlight (AM1.5G) offers 1.5 mA/cm² above the band gap of 3.08 eV, of which a film 500 nm thick on a mirror, with no reflection at its front, absorbs 0.8 by direct transitions. With only the radiative loss of a perfect absorber with that gap, a film's efficiency would be 1.9%.", "Spin–orbit coupling, which is left out, narrows the least direct gap by 0.28 eV, and may move the onsets by as much.", "The remaining notes are on the crystal's structure and ground state.", "Without spin–orbit coupling, a wide gap in r²SCAN of an oxide of Bi is typically within about 10% of the measured edge of absorption."]}, "run_times": {"this_property": ["HSE06 single point with band energies (18 atoms, 60 k-points, bands at 4 k-points): 37 s on 16 vCPUs (AMD EPYC).", "r²SCAN single point with independent-particle optics (18 atoms, 81 k-points, 156 bands, k·p interpolation between the k-points): 1.7 min on 4 vCPUs (AMD EPYC).", "r²SCAN single point with independent-particle optics (18 atoms, 81 k-points, 1 k-point for the optics, 50 empty bands): 44 s on 4 vCPUs (AMD EPYC).", "Together these used 20 vCPU-minutes."]}}